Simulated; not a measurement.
{"formula": "Ca2MgS3", "space_group": "Immm", "property": "large polarons", "method": {"name": "r²SCAN, by Fröhlich's model and Feynman's solution of it, from the band masses, the Born charges and the vibrations at Γ", "program": "dft", "known_error": "In our tests on six simple semiconductors and halides, the electrons' coupling lay within 20% of the value that follows from measurements in five (listed by Devreese, arXiv:cond-mat/0004497) and was half of it in CuCl (whose measured phonon we took from memory), and holes, edges of d or f bands and compounds of Pb, Bi or Po weren't tested."}, "notes": ["Masses are in electron masses, at the polar phonons' energy from each band edge, and α is the Fröhlich coupling. The model leaves out short-range forces, which can trap a carrier whatever its α.", "Here k is in the reciprocal vectors of the cell that is given.", "The remaining notes are on the crystal's structure and ground state.", "The gap in r²SCAN is typically 20 to 30% too narrow, by our tests."], "caution": "The crystal's structure or ground state is in some doubt; see the notes after the results.", "structure": {"cell": {"a": 3.899, "b": 5.594, "c": 11.725}, "sites": [["Ca", "4i", 0, 0, 0.3325], ["Mg", "2a", 0, 0, 0], ["S", "2d", 0.5, 0, 0.5], ["S", "4j", 0.5, 0, 0.1548]], "relaxed_in": "r²SCAN", "starting_structure": "a calculated one from the Alexandria database"}, "values": {"electron_frohlich_coupling": null, "electron_polaron_binding_meV": null, "electron_polaron_mass_m_e": null, "hole_frohlich_coupling": 2.64, "hole_polaron_binding_meV": 101, "hole_polaron_mass_m_e": 1.5, "mean_longitudinal_polar_phonon_meV": 36}, "ground_state": {"method": "r²SCAN", "program": "dft", "energy_above_hull_meV_per_atom": 40, "magnetic_order": "none"}, "notes_on_the_results": {"notes": ["ε∞ is 4.74 and ε₀ is 21.0, and 1/ε∞ − 1/ε₀, as a mean over directions, is 0.157. The longitudinal polar modes that screen most lie between 15 and 46 meV. One mean stands for them only roughly.", "Electrons, at the zone-boundary point k = (0, 0, 1): the conductivity mass is 0.44, and α uses ⟨√m⟩² = 0.49. Summed over the polar modes, α is 2.25, and with a mean phonon of 36 meV the length √(ħ/2mω) is 14.8 Å. The polaron is bound by 82.7 meV, and its mass is 0.72. By direction and band, the masses run from about 0.31 to 1.4 or more, so one mass stands for them only roughly. None of these numbers for the electrons counts as a value, since in r²SCAN another valley at the zone-boundary point k = (0.5, 0, 0.5), or a flat stretch of the band, lies within 0.05 eV of their edge, and the model leaves that out.", "Holes, at Γ: the conductivity mass is 0.70, and α uses ⟨√m⟩² = 0.76. Summed over the polar modes, α is 2.64, and with a mean phonon of 37 meV the length √(ħ/2mω) is 11.7 Å. The polaron is bound by 101 meV, and its mass is 1.5. With the band's anisotropy, the coupling is taken to add to the polaron's mass as α = 3.39 would in a round band. By direction and band, the masses run from about 0.27 to 1.2 or more, so one mass stands for them only roughly.", "The remaining notes are on the crystal's structure and ground state.", "Another structure of this formula, one from OQMD in space group P-3m1, lies 13 meV per atom below the crystal."]}, "run_times": {"this_property": ["r²SCAN DFPT Γ-point phonons, permittivity and Born charges with their ground state (6 atoms, 64 k-points, further k-points of its own for the field's response): 46 s on 4 vCPUs (Intel Xeon).", "r²SCAN DFPT Γ-point phonons with their ground state (6 atoms, 320 k-points): 28 s on 16 vCPUs (Intel Xeon).", "r²SCAN single point with band energies, 4 runs (6 atoms, 64 k-points): from 5 s (bands at 5 k-points) to 9 s (bands at 15 k-points) on 4 vCPUs (Intel Xeon), summing to 28 s.", "Together these used 12 vCPU-minutes."]}}